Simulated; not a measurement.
{"formula": "Pd3AgZn", "space_group": "C2/m", "property": "plasma frequency and Fermi velocity", "method": {"name": "r²SCAN", "program": "The DFT code and BoltzTraP2 26.3.1", "known_error": "In our tests on 28 metals, its plasma frequencies missed the measured ones by 13% in the median and were mostly too high, most of all in the magnets Fe and FeSn, at 1.7 and 2.6 times the measured."}, "notes": ["BoltzTraP2 interpolated the bands from 2953 irreducible k-points. The sums over the Fermi surface are at 300 K, without spin–orbit coupling. The plasma frequency is Drude's, unscreened. All electrons are taken to have one mean free path λ, which isn't calculated. Correlations that make electrons heavier are left out."], "structure": {"cell": {"a": 14.809, "b": 2.89, "c": 7.236, "beta": 104.23}, "sites": [["Pd", "4i", -0.001, 0, 0.2879], ["Pd", "4i", 0.1935, 0, 0.3569], ["Pd", "4i", 0.2005, 0, 0.8397], ["Ag", "4i", 0.404, 0, 0.9554], ["Zn", "4i", 0.3914, 0, 0.4428]], "relaxed_in": "r²SCAN", "starting_structure": "a calculated one from the Alexandria database"}, "values": {"plasma_frequency_eV": 5.46, "rms_fermi_velocity_1e5_m_per_s": 7.26, "resistivity_times_mean_free_path_1e-16_ohm_m2": 12.9, "lowest_plasma_frequency_eV": 4.36, "highest_plasma_frequency_eV": 6.11, "resistivity_times_mean_free_path_along_best_axis_1e-16_ohm_m2": 9.83, "resistivity_times_mean_free_path_along_worst_axis_1e-16_ohm_m2": 19.0}, "ground_state": {"method": "r²SCAN", "program": "dft", "energy_above_hull_meV_per_atom": 16, "magnetic_order": "none"}, "notes_on_the_results": {"notes": ["The plasma frequency is 6.11 eV along b, 5.76 at 9° from c and 4.36 at 9° from the normal to the bc plane, with a root mean square of 5.46. On their own k-mesh, these sums have 0.32 states per eV and atom at the Fermi level.", "The resistivity times λ is 9.83 × 10⁻¹⁶ Ω m² along b, 12.9 at 6° from c and 19.0 at 6° from the normal to the bc plane, with a harmonic mean of 12.9."]}, "run_times": {"this_property": ["r²SCAN single point with band energies, 11 runs (10 atoms, 360 k-points): from 11 s (bands at 320 k-points) to 23 s (bands at 738 k-points) on 16 vCPUs (AMD EPYC), summing to 3.4 min.", "BoltzTraP2, band interpolation and Boltzmann transport, 4 runs (10 atoms, 10 bands): from 12 s (153 irreducible k-points) to 52 s (2,953 irreducible k-points) on 4 vCPUs (AMD EPYC), summing to 94 s.", "Together these used 61 vCPU-minutes."]}}